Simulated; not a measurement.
{"formula": "SrMg4Ga4", "space_group": "P4_2/nmc", "property": "optical response and colour of a metal", "method": {"name": "r²SCAN", "program": "dft", "known_error": "In our tests on 21 metals, its reflectance near 633 nm missed the measured one by 4 percentage points in the median, but by 19 to 28 in copper, TiN and AuAl₂, and in an earlier test by 38 in VN."}, "notes": ["The spectrum is that of independent particles, without local fields or spin–orbit coupling. The free electrons' damping isn't calculated, but taken as 0.1 eV. The transitions between bands are smeared by 0.1 eV, and their lifetimes, which would smooth peaks and dips, are left out.", "A reflectance is a flat surface's at normal incidence, and the colour is that of its mirror reflection in daylight. They and ε are means over polarisations. The film is free-standing and has that mean ε, and the sunlight is AM1.5G. The sphere is far smaller than the wavelength, and a value for a range is a mean over photon energy.", "The lowest plasmon is taken as the first energy at which ε₁ rises through zero with an ε₂ under 2, or under 5 if that zero is sharp. The strongest peak of energy loss can lie far higher. Over 8 eV ε₁ often grazes zero, so the plasmon can be many eV wide, and another zero could have counted. Its energy hasn't been tested against measurement."], "structure": {"origin_choice": 2, "cell": {"a": 6.702, "c": 9.108}, "sites": [["Sr", "2a", 0.75, 0.25, 0.75], ["Mg", "8g", 0.25, -0.002, 0.6287], ["Ga", "8g", 0.25, 0.0647, 0.9274]], "relaxed_in": "r²SCAN", "starting_structure": "a calculated one from the Alexandria database"}, "values": {"unscreened_plasma_energy_of_free_electrons_eV": 2.71, "least_unscreened_plasma_energy_over_polarisations_eV": 1.84, "polarisation_of_plasmon_and_onset": "across c", "lowest_plasmon_eV": 12.02, "interband_onset_eV": null, "reflectance_percent": {"450 nm": 67, "550 nm": 68, "633 nm": 67, "650 nm": 66}, "permittivity_at_633_nm": {"ε1": -6.4, "ε2": 36}, "interband_ε2": {"0.5 eV": 55, "0.75 eV": 40, "1 eV": 44, "1.25 eV": 42, "1.5 eV": 41, "2 eV": 35, "3 eV": 14, "5 eV": 3.2}, "plasmonic_quality_−ε1/ε2_at_633_nm": 0.18, "colour_CIELAB": {"L*": 86, "a*": 0, "b*": 1, "C*": 1}, "sunlight_absorbed_by_an_opaque_piece_percent": 35, "daylight_through_a_10_nm_film_percent": 14, "width_of_hyperbolic_range_eV": 0.0, "absorption_of_a_small_sphere_in_water_um2_per_um3": {"400 to 700 nm": 11, "700 to 1350 nm": 3.3}, "mean_interband_ε2_from_800_to_2500_nm": 43}, "ground_state": {"method": "r²SCAN", "program": "dft", "energy_above_hull_meV_per_atom": 79, "magnetic_order": "none"}, "notes_on_the_results": {"notes": ["The free electrons' plasma energy is 2.71 eV (3.1 across c and 1.8 along c). The plasmon is given for light polarised across c, where the crystal conducts best. That polarisation's ε₁ first rises through zero at 0.59 eV, but with an ε₂ of 58 that is too damped to count as a plasmon. The lowest zero that is sharp, or has little loss, is the plasmon at 12.02 eV.", "For light polarised across c, the ε₂ of the transitions between bands is already over 1 at 0.3 eV, the lowest energy that is looked at, so no onset is given. A clear window, in which it stays under 1 just above the plasmon, is looked for only where the plasmon lies under 5 eV.", "At 633 nm, by axis, ε is −12 + 32i across c and 5.0 + 44i along c. Depending on the polarisation, it reflects 68% across c and 64% along c, a contrast of 4 points.", "The absorption of a small sphere of it in water has no strong, clear peak between 0.5 and 5 eV, but rises to 147 μm² per μm³ by 5 eV. The sphere's plasmon needs ε₁ near −3.5 and a small ε₂.", "From 1.47 eV to 1.99 eV, ε₁ is negative for one polarisation and positive for another, and that is the widest of several such stretches. But to count as hyperbolic it has to be larger in size than ε₂ in both, and no such range is 0.05 eV wide. Within that stretch it comes nearest at 1.88 eV, where ε is −12 + 34i across c and 13 + 39i along c."]}, "run_times": {"this_property": ["r²SCAN single point with independent-particle optics (18 atoms, 150 k-points, 75-point k-mesh for the optics, 228 bands, k·p interpolation between the k-points): 96 s on 4 vCPUs (AMD EPYC)."]}}